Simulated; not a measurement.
{"material": "amorphous Hf₀.₆Ga₀.₄O₁.₁N₀.₄₇ on 4H-SiC", "family": "amorphous insulators on GaN and silicon carbide", "design": {"channel": "4H-SiC", "host": "Hf", "guest": "Ga", "share": 0.4, "nitrogen": 0.3}, "what": "one periodic stack of partly crystallised Hf₀.₆Ga₀.₄O₁.₁N₀.₄₇ and 4H-SiC(0001), with two interfaces", "formula": "Ga16Hf24C120H24N22O51Si120", "method": "Quenched from the melt with the learned potential PET-MAD, and partly relaxed in r²SCAN with the channel's inner planes held. The barriers use this stack's line-up, HSE06 edges for the channel, and dielectric-dependent PBE0 edges for the vibrating glass. The channel is two mirrored halves, whose backs are capped with hydrogen and face each other across a gap.", "check_against_measurements": {"summary": "Barriers for holes were compared with 18 photoemission values from three groups, mostly of simple oxides on GaN. A change of insulator within one group's values was 0.63 eV off, against 1.03 eV for predicting no change, but among the metal oxides alone it was hardly better than predicting no change. Barriers for electrons failed the same check (1.6 eV off, no better than no change), and oxynitrides, the interface's own dipole and the other properties are unchecked.", "properties": {"barrier for holes": {"bar": "missed, with an error in a change of 0.63 eV, where 0.5 was allowed and predicting no change gives 1.03", "least_change_taken_as_resolved": "0.65 eV"}}, "failed": {"barrier for electrons": "an error in a change of 1.63 eV, against a bar of 0.50 and 1.60 for predicting no change"}}, "known_limit": "Against 12 measured cases on GaN and SiC, ten of this method's conduction edges were within about 0.8 eV, as often high as low. MgO's was about 3 eV too low, and that of an oxide of Al and Ti 1.5 eV too high. So a change in the barrier for electrons between insulators was no better than predicting none.", "caveats": ["By our own rule, a cell is partly crystallised if its cations' strongest Bragg peak is over half a perfect crystal's. Glassy ones have 0.15 to 0.4 of it, and some lie between.", "The hybrid's gaps of these glasses can miss those of real films by about 2 eV either way. Silica's is 9.9 eV against a measured 8.9 (Afanas'ev and Stesmans, 2000), and MgO's barriers on GaN are 2.3 eV for holes and 0.1 for electrons, against a measured 1.2 and 2.8 (Supardan and colleagues, 2019)."], "against_photoemission": "This very pair wasn't compared. In the check's HfO₂ on 4H-SiC, the insulator's conduction edge over the channel's valence edge is 0.23 eV above one group's measured value, and the barrier for holes is 0.57 eV above one group's measured value. Nitrogen moves the valence edge, and this design may miss by another amount.", "quench_ps": 13.8, "partly_crystallised": true, "strongest_bragg_peak_of_the_cations": 0.604, "barriers_ev": {"electrons": -0.016, "holes": 1.194}, "r2scan_gap_at_one_k_point_ev": 2.319, "largest_force_left_ev_angstrom": 0.062, "structure_from_learned_potential": {"lattice_angstrom": [[9.228, 5.328, 0.0], [-9.228, 5.328, 0.0], [0.0, 0.0, 43.332]], "sites_fractional": [["Si", 0.9927, 0.4992, 0.632], ["Si", 0.1636, 0.8366, 0.6303], ["Si", 0.9964, 0.9971, 0.6336], ["Si", 0.1585, 0.3316, 0.6324], ["Si", 0.3337, 0.665, 0.6327], ["Si", 0.3307, 0.1682, 0.631], ["Si", 0.4917, 0.4946, 0.6336], ["Si", 0.6637, 0.8331, 0.6338], ["Si", 0.4974, 0.0002, 0.6318], ["Si", 0.6647, 0.3366, 0.6324], ["Si", 0.825, 0.6647, 0.632], ["Si", 0.8286, 0.1679, 0.6337], ["C", 0.1647, 0.6673, 0.6188], ["C", 0.3315, 0.0012, 0.6174], ["C", 0.1611, 0.1647, 0.6181], ["C", 0.3279, 0.4962, 0.6179], ["C", 0.4988, 0.8337, 0.6179], ["C", 0.4979, 0.3335, 0.6179], ["C", 0.6588, 0.6645, 0.6183], ["C", 0.8315, 0.0014, 0.6197], ["C", 0.6645, 0.1684, 0.6184], ["C", 0.829, 0.5012, 0.6172], ["C", 0.9943, 0.8319, 0.6178], ["C", 0.9933, 0.3319, 0.6181], ["Si", 0.1666, 0.6667, 0.5746], ["Si", 0.3334, 0.0003, 0.5739], ["Si", 0.1652, 0.1662, 0.5744], ["Si", 0.3328, 0.4993, 0.5745], ["Si", 0.5, 0.8331, 0.5745], ["Si", 0.5, 0.334, 0.5743], ["Si", 0.6647, 0.6661, 0.5747], ["Si", 0.8331, 0.0004, 0.575], ["Si", 0.6669, 0.1671, 0.5745], ["Si", 0.8324, 0.5002, 0.5741], ["Si", 0.9988, 0.833, 0.5741], ["Si", 0.9986, 0.3326, 0.5744], ["C", 0.1667, 0.5, 0.5599], ["C", 0.3333, 0.8333, 0.5599], ["C", 0.1667, 1.0, 0.5599], ["C", 0.3333, 0.3333, 0.5599], ["C", 0.5, 0.6667, 0.5599], ["C", 0.5, 0.1667, 0.5599], ["C", 0.6667, 0.5, 0.5599], ["C", 0.8333, 0.8333, 0.5599], ["C", 0.6667, 1.0, 0.5599], ["C", 0.8333, 0.3333, 0.5599], ["C", 0.0, 0.6667, 0.5599], ["C", 0.0, 0.1667, 0.5599], ["Si", 0.1667, 0.5, 0.5162], ["Si", 0.3333, 0.8333, 0.5162], ["Si", 0.1667, 1.0, 0.5162], ["Si", 0.3333, 0.3333, 0.5162], ["Si", 0.5, 0.6667, 0.5162], ["Si", 0.5, 0.1667, 0.5162], ["Si", 0.6667, 0.5, 0.5162], ["Si", 0.8333, 0.8333, 0.5162], ["Si", 0.6667, 1.0, 0.5162], ["Si", 0.8333, 0.3333, 0.5162], ["Si", 0.0, 0.6667, 0.5162], ["Si", 0.0, 0.1667, 0.5162], ["C", 0.1667, 0.6667, 0.5017], ["C", 0.3333, 0.0, 0.5017], ["C", 0.1667, 0.1667, 0.5017], ["C", 0.3333, 0.5, 0.5017], ["C", 0.5, 0.8333, 0.5017], ["C", 0.5, 0.3333, 0.5017], ["C", 0.6667, 0.6667, 0.5017], ["C", 0.8333, 0.0, 0.5017], ["C", 0.6667, 0.1667, 0.5017], ["C", 0.8333, 0.5, 0.5017], ["C", 0.0, 0.8333, 0.5017], ["C", 0.0, 0.3333, 0.5017], ["Si", 0.1667, 0.6667, 0.4581], ["Si", 0.3333, 0.0, 0.4581], ["Si", 0.1667, 0.1667, 0.4581], ["Si", 0.3333, 0.5, 0.4581], ["Si", 0.5, 0.8333, 0.4581], ["Si", 0.5, 0.3333, 0.4581], ["Si", 0.6667, 0.6667, 0.4581], ["Si", 0.8333, 0.0, 0.4581], ["Si", 0.6667, 0.1667, 0.4581], ["Si", 0.8333, 0.5, 0.4581], ["Si", 0.0, 0.8333, 0.4581], ["Si", 0.0, 0.3333, 0.4581], ["C", 1.0, 0.5, 0.4437], ["C", 0.1667, 0.8333, 0.4437], ["C", 0.0, 0.0, 0.4437], ["C", 0.1667, 0.3333, 0.4437], ["C", 0.3333, 0.6667, 0.4437], ["C", 0.3333, 0.1667, 0.4437], ["C", 0.5, 0.5, 0.4437], ["C", 0.6667, 0.8333, 0.4437], ["C", 0.5, 1.0, 0.4437], ["C", 0.6667, 0.3333, 0.4437], ["C", 0.8333, 0.6667, 0.4437], ["C", 0.8333, 0.1667, 0.4437], ["Si", 1.0, 0.5, 0.4], ["Si", 0.1667, 0.8333, 0.4], ["Si", 0.0, 0.0, 0.4], ["Si", 0.1667, 0.3333, 0.4], ["Si", 0.3333, 0.6667, 0.4], ["Si", 0.3333, 0.1667, 0.4], ["Si", 0.5, 0.5, 0.4], ["Si", 0.6667, 0.8333, 0.4], ["Si", 0.5, 1.0, 0.4], ["Si", 0.6667, 0.3333, 0.4], ["Si", 0.8333, 0.6667, 0.4], ["Si", 0.8333, 0.1667, 0.4], ["C", 0.1667, 0.6667, 0.3854], ["C", 0.3333, 0.0, 0.3854], ["C", 0.1667, 0.1667, 0.3854], ["C", 0.3333, 0.5, 0.3854], ["C", 0.5, 0.8333, 0.3854], ["C", 0.5, 0.3333, 0.3854], ["C", 0.6667, 0.6667, 0.3854], ["C", 0.8333, 0.0, 0.3854], ["C", 0.6667, 0.1667, 0.3854], ["C", 0.8333, 0.5, 0.3854], ["C", 0.0, 0.8333, 0.3854], ["C", 0.0, 0.3333, 0.3854], ["H", 0.1667, 0.6667, 0.3608], ["H", 0.3333, 0.0, 0.3608], ["H", 0.1667, 0.1667, 0.3608], ["H", 0.3333, 0.5, 0.3608], ["H", 0.5, 0.8333, 0.3608], ["H", 0.5, 0.3333, 0.3608], ["H", 0.6667, 0.6667, 0.3608], ["H", 0.8333, 0.0, 0.3608], ["H", 0.6667, 0.1667, 0.3608], ["H", 0.8333, 0.5, 0.3608], ["H", 0.0, 0.8333, 0.3608], ["H", 0.0, 0.3333, 0.3608], ["Si", 0.0059, 0.5033, 0.9983], ["Si", 0.1696, 0.8371, 0.9992], ["Si", 0.0083, 0.0101, 0.0003], ["Si", 0.1726, 0.3387, 0.9987], ["Si", 0.3402, 0.6737, 0.9992], ["Si", 0.3372, 0.1716, 0.9993], ["Si", 0.5059, 0.5048, 0.9993], ["Si", 0.6718, 0.8352, 0.9994], ["Si", 0.5065, 0.0047, 0.0005], ["Si", 0.6701, 0.3364, 0.9997], ["Si", 0.8389, 0.6719, 0.0008], ["Si", 0.8405, 0.1711, 0.0011], ["C", 0.1706, 0.6718, 0.0138], ["C", 0.3375, 0.0034, 0.0134], ["C", 0.1729, 0.1728, 0.0145], ["C", 0.339, 0.5057, 0.014], ["C", 0.507, 0.8389, 0.0141], ["C", 0.5029, 0.3361, 0.0138], ["C", 0.6719, 0.6707, 0.0147], ["C", 0.8377, 0.0019, 0.0141], ["C", 0.6709, 0.17, 0.0148], ["C", 0.8379, 0.5038, 0.0134], ["C", 0.0051, 0.8394, 0.0141], ["C", 0.0052, 0.3378, 0.0147], ["Si", 0.1672, 0.6674, 0.0575], ["Si", 0.334, 0.0004, 0.0578], ["Si", 0.1679, 0.1681, 0.058], ["Si", 0.334, 0.5008, 0.0575], ["Si", 0.5011, 0.8341, 0.058], ["Si", 0.5001, 0.3338, 0.0577], ["Si", 0.6672, 0.6674, 0.0581], ["Si", 0.834, 0.0001, 0.058], ["Si", 0.6673, 0.1673, 0.0582], ["Si", 0.8342, 0.5005, 0.0576], ["Si", 0.0009, 0.8342, 0.058], ["Si", 0.0014, 0.3346, 0.0578], ["C", 0.1667, 0.5, 0.0725], ["C", 0.3333, 0.8333, 0.0725], ["C", 0.1667, 1.0, 0.0725], ["C", 0.3333, 0.3333, 0.0725], ["C", 0.5, 0.6667, 0.0725], ["C", 0.5, 0.1667, 0.0725], ["C", 0.6667, 0.5, 0.0725], ["C", 0.8333, 0.8333, 0.0725], ["C", 0.6667, 1.0, 0.0725], ["C", 0.8333, 0.3333, 0.0725], ["C", 0.0, 0.6667, 0.0725], ["C", 0.0, 0.1667, 0.0725], ["Si", 0.1667, 0.5, 0.1162], ["Si", 0.3333, 0.8333, 0.1162], ["Si", 0.1667, 1.0, 0.1162], ["Si", 0.3333, 0.3333, 0.1162], ["Si", 0.5, 0.6667, 0.1162], ["Si", 0.5, 0.1667, 0.1162], ["Si", 0.6667, 0.5, 0.1162], ["Si", 0.8333, 0.8333, 0.1162], ["Si", 0.6667, 1.0, 0.1162], ["Si", 0.8333, 0.3333, 0.1162], ["Si", 0.0, 0.6667, 0.1162], ["Si", 0.0, 0.1667, 0.1162], ["C", 0.1667, 0.6667, 0.1308], ["C", 0.3333, 0.0, 0.1308], ["C", 0.1667, 0.1667, 0.1308], ["C", 0.3333, 0.5, 0.1308], ["C", 0.5, 0.8333, 0.1308], ["C", 0.5, 0.3333, 0.1308], ["C", 0.6667, 0.6667, 0.1308], ["C", 0.8333, 0.0, 0.1308], ["C", 0.6667, 0.1667, 0.1308], ["C", 0.8333, 0.5, 0.1308], ["C", 0.0, 0.8333, 0.1308], ["C", 0.0, 0.3333, 0.1308], ["Si", 0.1667, 0.6667, 0.1743], ["Si", 0.3333, 0.0, 0.1743], ["Si", 0.1667, 0.1667, 0.1743], ["Si", 0.3333, 0.5, 0.1743], ["Si", 0.5, 0.8333, 0.1743], ["Si", 0.5, 0.3333, 0.1743], ["Si", 0.6667, 0.6667, 0.1743], ["Si", 0.8333, 0.0, 0.1743], ["Si", 0.6667, 0.1667, 0.1743], ["Si", 0.8333, 0.5, 0.1743], ["Si", 0.0, 0.8333, 0.1743], ["Si", 0.0, 0.3333, 0.1743], ["C", 1.0, 0.5, 0.1887], ["C", 0.1667, 0.8333, 0.1887], ["C", 0.0, 0.0, 0.1887], ["C", 0.1667, 0.3333, 0.1887], ["C", 0.3333, 0.6667, 0.1887], ["C", 0.3333, 0.1667, 0.1887], ["C", 0.5, 0.5, 0.1887], ["C", 0.6667, 0.8333, 0.1887], ["C", 0.5, 1.0, 0.1887], ["C", 0.6667, 0.3333, 0.1887], ["C", 0.8333, 0.6667, 0.1887], ["C", 0.8333, 0.1667, 0.1887], ["Si", 1.0, 0.5, 0.2324], ["Si", 0.1667, 0.8333, 0.2324], ["Si", 0.0, 0.0, 0.2324], ["Si", 0.1667, 0.3333, 0.2324], ["Si", 0.3333, 0.6667, 0.2324], ["Si", 0.3333, 0.1667, 0.2324], ["Si", 0.5, 0.5, 0.2324], ["Si", 0.6667, 0.8333, 0.2324], ["Si", 0.5, 1.0, 0.2324], ["Si", 0.6667, 0.3333, 0.2324], ["Si", 0.8333, 0.6667, 0.2324], ["Si", 0.8333, 0.1667, 0.2324], ["C", 0.1667, 0.6667, 0.247], ["C", 0.3333, 0.0, 0.247], ["C", 0.1667, 0.1667, 0.247], ["C", 0.3333, 0.5, 0.247], ["C", 0.5, 0.8333, 0.247], ["C", 0.5, 0.3333, 0.247], ["C", 0.6667, 0.6667, 0.247], ["C", 0.8333, 0.0, 0.247], ["C", 0.6667, 0.1667, 0.247], ["C", 0.8333, 0.5, 0.247], ["C", 0.0, 0.8333, 0.247], ["C", 0.0, 0.3333, 0.247], ["H", 0.1667, 0.6667, 0.2717], ["H", 0.3333, 0.0, 0.2717], ["H", 0.1667, 0.1667, 0.2717], ["H", 0.3333, 0.5, 0.2717], ["H", 0.5, 0.8333, 0.2717], ["H", 0.5, 0.3333, 0.2717], ["H", 0.6667, 0.6667, 0.2717], ["H", 0.8333, 0.0, 0.2717], ["H", 0.6667, 0.1667, 0.2717], ["H", 0.8333, 0.5, 0.2717], ["H", 0.0, 0.8333, 0.2717], ["H", 0.0, 0.3333, 0.2717], ["N", 0.6293, 0.6539, 0.7243], ["Hf", 0.3394, 0.0137, 0.9322], ["O", 0.0261, 0.8907, 0.7304], ["O", 0.7298, 0.8791, 0.8502], ["O", 0.8375, 0.1657, 0.9636], ["O", 0.8694, 0.1952, 0.8495], ["Hf", 0.9655, 0.5994, 0.8233], ["N", 0.315, 0.6283, 0.7812], ["O", 0.6762, 0.3518, 0.6703], ["O", 0.8819, 0.7216, 0.8438], ["O", 0.6604, 0.4867, 0.9012], ["O", 0.1716, 0.0019, 0.9089], ["Hf", 0.6762, 0.1665, 0.8661], ["O", 0.4598, 0.3198, 0.7325], ["O", 0.4916, 0.808, 0.7255], ["Ga", 0.0892, 0.9662, 0.771], ["Hf", 0.4807, 0.1523, 0.7518], ["N", 0.274, 0.1165, 0.7825], ["Ga", 0.4858, 0.3102, 0.8901], ["Ga", 0.1331, 0.4925, 0.7558], ["O", 0.5071, 0.0062, 0.6694], ["O", 0.1532, 0.3202, 0.8456], ["O", 0.018, 0.6703, 0.8875], ["Hf", 0.6787, 0.6444, 0.9311], ["O", 0.5312, 0.6775, 0.9076], ["Ga", 0.4978, 0.665, 0.6927], ["O", 0.8456, 0.6182, 0.7228], ["Hf", 0.2993, 0.5015, 0.8214], ["Hf", 0.1658, 0.6711, 0.6883], ["N", 0.6748, 0.0256, 0.9032], ["N", 0.8661, 0.8274, 0.9064], ["O", 0.3244, 0.1678, 0.6686], ["N", 0.9597, 0.5084, 0.7804], ["Hf", 0.5843, 0.4264, 0.8204], ["N", 0.848, 0.3416, 0.9001], ["Ga", 0.2991, 0.3617, 0.6953], ["O", 0.0177, 0.5055, 0.9609], ["O", 0.0088, 0.1583, 0.9031], ["Hf", 0.8057, 0.3127, 0.7669], ["N", 0.2085, 0.5206, 0.8991], ["O", 0.1313, 0.3278, 0.7858], ["N", 0.425, 0.4451, 0.7927], ["Hf", 0.1921, 0.0231, 0.6995], ["O", 0.1003, 0.5388, 0.8416], ["Ga", 0.1853, 0.5144, 0.9441], ["O", 0.8236, 0.9999, 0.7246], ["Hf", 0.5076, 0.8291, 0.9324], ["O", 0.4681, 0.2354, 0.849], ["Hf", 0.9953, 0.1702, 0.8178], ["Hf", 0.0385, 0.8769, 0.8709], ["Ga", 0.8335, 0.4998, 0.8844], ["O", 0.1658, 0.8465, 0.6692], ["N", 0.154, 0.6795, 0.7349], ["O", 0.0007, 0.7794, 0.7876], ["Hf", 0.2286, 0.7112, 0.8726], ["O", 0.8496, 0.6907, 0.962], ["N", 0.3363, 0.6622, 0.672], ["Ga", 0.1601, 0.1996, 0.9338], ["O", 0.5094, 0.0074, 0.9604], ["O", 0.5353, 0.517, 0.9621], ["Hf", 0.6404, 0.4689, 0.706], ["O", 0.637, 0.0808, 0.7437], ["O", 0.6969, 0.6189, 0.7955], ["N", 0.1774, 0.3441, 0.9597], ["N", 0.7733, 0.4355, 0.842], ["N", 0.6282, 0.832, 0.79], ["Ga", 0.8544, 0.3547, 0.6958], ["Ga", 0.813, 0.9686, 0.8937], ["O", 0.9344, 0.9968, 0.7838], ["Hf", 0.3509, 0.8022, 0.7562], ["O", 0.1632, 0.8543, 0.9602], ["O", 0.4067, 0.9722, 0.7827], ["O", 0.7037, 0.3286, 0.7267], ["O", 0.0235, 0.0231, 0.9617], ["O", 0.318, 0.4796, 0.732], ["Ga", 0.561, 0.8595, 0.8309], ["O", 0.333, 0.3221, 0.905], ["Ga", 0.7442, 0.9969, 0.7657], ["O", 0.6081, 0.2904, 0.7873], ["Ga", 0.9986, 0.8619, 0.9404], ["N", 0.988, 0.5024, 0.671], ["O", 0.3387, 0.9957, 0.7235], ["Hf", 0.2824, 0.2965, 0.7619], ["N", 0.9631, 0.3337, 0.7307], ["Hf", 0.3652, 0.0364, 0.824], ["O", 0.3884, 0.6982, 0.8463], ["O", 0.0111, 0.007, 0.8402], ["Ga", 0.98, 0.6612, 0.7528], ["Ga", 0.3778, 0.5077, 0.8898], ["O", 0.8303, 0.1649, 0.7899], ["O", 0.817, 0.1704, 0.6739], ["Hf", 0.5256, 0.6325, 0.7661], ["Hf", 0.83, 0.8042, 0.7044], ["O", 0.8075, 0.6654, 0.6696], ["O", 0.3302, 0.161, 0.9608], ["N", 0.3463, 0.685, 0.9601], ["N", 0.6687, 0.8387, 0.6739], ["Hf", 0.8162, 0.8207, 0.8143], ["O", 0.6717, 0.3264, 0.9623], ["N", 0.5347, 0.0151, 0.8382], ["O", 0.9964, 0.9779, 0.6721], ["N", 0.4812, 0.4826, 0.6741], ["Hf", 0.6344, 0.9871, 0.6992], ["Hf", 0.0269, 0.3336, 0.8821], ["O", 0.5218, 0.1677, 0.9061], ["O", 0.4596, 0.4913, 0.852], ["O", 0.6662, 0.8245, 0.9607], ["O", 0.1432, 0.3232, 0.6701], ["Hf", 0.7249, 0.2091, 0.9352], ["Ga", 0.9942, 0.1886, 0.7146], ["N", 0.2009, 0.8631, 0.8456], ["O", 0.3512, 0.8529, 0.9075], ["N", 0.1667, 0.1873, 0.7201]]}, "structure_after_r2scan": {"lattice_angstrom": [[9.228, 5.328, 0.0], [-9.228, 5.328, 0.0], [0.0, 0.0, 43.332]], "sites_fractional": [["Si", 0.9895, 0.4936, 0.6319], ["Si", 0.1612, 0.8326, 0.6304], ["Si", 0.995, 0.9936, 0.6335], ["Si", 0.1565, 0.3278, 0.6321], ["Si", 0.332, 0.6616, 0.6323], ["Si", 0.3288, 0.1639, 0.6314], ["Si", 0.4896, 0.4892, 0.6331], ["Si", 0.6622, 0.8299, 0.6335], ["Si", 0.4958, 0.9968, 0.6321], ["Si", 0.6627, 0.3326, 0.6321], ["Si", 0.8237, 0.6609, 0.632], ["Si", 0.8261, 0.163, 0.6336], ["C", 0.1623, 0.6636, 0.6188], ["C", 0.3297, 0.9975, 0.6177], ["C", 0.1602, 0.1617, 0.6182], ["C", 0.3265, 0.4932, 0.6177], ["C", 0.4973, 0.8311, 0.6178], ["C", 0.4957, 0.3287, 0.6177], ["C", 0.6577, 0.6611, 0.6184], ["C", 0.8302, 0.998, 0.6197], ["C", 0.6627, 0.1648, 0.6184], ["C", 0.8273, 0.4978, 0.6171], ["C", 0.993, 0.8286, 0.6178], ["C", 0.9912, 0.3277, 0.618], ["Si", 0.166, 0.6659, 0.5745], ["Si", 0.3331, 0.9997, 0.5741], ["Si", 0.1652, 0.1656, 0.5745], ["Si", 0.3325, 0.4988, 0.5744], ["Si", 0.4999, 0.8327, 0.5745], ["Si", 0.4995, 0.3329, 0.5742], ["Si", 0.6644, 0.6654, 0.5747], ["Si", 0.833, 0.0, 0.575], ["Si", 0.6665, 0.1666, 0.5745], ["Si", 0.8322, 0.4997, 0.5741], ["Si", 0.9985, 0.8325, 0.5742], ["Si", 0.998, 0.3318, 0.5744], ["C", 0.1667, 0.5, 0.5599], ["C", 0.3333, 0.8333, 0.5599], ["C", 0.1667, 1.0, 0.5599], ["C", 0.3333, 0.3333, 0.5599], ["C", 0.5, 0.6667, 0.5599], ["C", 0.5, 0.1667, 0.5599], ["C", 0.6667, 0.5, 0.5599], ["C", 0.8333, 0.8333, 0.5599], ["C", 0.6667, 1.0, 0.5599], ["C", 0.8333, 0.3333, 0.5599], ["C", 0.0, 0.6667, 0.5599], ["C", 0.0, 0.1667, 0.5599], ["Si", 0.1667, 0.5, 0.5162], ["Si", 0.3333, 0.8333, 0.5162], ["Si", 0.1667, 1.0, 0.5162], ["Si", 0.3333, 0.3333, 0.5162], ["Si", 0.5, 0.6667, 0.5162], ["Si", 0.5, 0.1667, 0.5162], ["Si", 0.6667, 0.5, 0.5162], ["Si", 0.8333, 0.8333, 0.5162], ["Si", 0.6667, 1.0, 0.5162], ["Si", 0.8333, 0.3333, 0.5162], ["Si", 0.0, 0.6667, 0.5162], ["Si", 0.0, 0.1667, 0.5162], ["C", 0.1667, 0.6667, 0.5017], ["C", 0.3333, 0.0, 0.5017], ["C", 0.1667, 0.1667, 0.5017], ["C", 0.3333, 0.5, 0.5017], ["C", 0.5, 0.8333, 0.5017], ["C", 0.5, 0.3333, 0.5017], ["C", 0.6667, 0.6667, 0.5017], ["C", 0.8333, 0.0, 0.5017], ["C", 0.6667, 0.1667, 0.5017], ["C", 0.8333, 0.5, 0.5017], ["C", 0.0, 0.8333, 0.5017], ["C", 0.0, 0.3333, 0.5017], ["Si", 0.1667, 0.6667, 0.4581], ["Si", 0.3333, 0.0, 0.4581], ["Si", 0.1667, 0.1667, 0.4581], ["Si", 0.3333, 0.5, 0.4581], ["Si", 0.5, 0.8333, 0.4581], ["Si", 0.5, 0.3333, 0.4581], ["Si", 0.6667, 0.6667, 0.4581], ["Si", 0.8333, 0.0, 0.4581], ["Si", 0.6667, 0.1667, 0.4581], ["Si", 0.8333, 0.5, 0.4581], ["Si", 0.0, 0.8333, 0.4581], ["Si", 0.0, 0.3333, 0.4581], ["C", 1.0, 0.5, 0.4437], ["C", 0.1667, 0.8333, 0.4437], ["C", 0.0, 0.0, 0.4437], ["C", 0.1667, 0.3333, 0.4437], ["C", 0.3333, 0.6667, 0.4437], ["C", 0.3333, 0.1667, 0.4437], ["C", 0.5, 0.5, 0.4437], ["C", 0.6667, 0.8333, 0.4437], ["C", 0.5, 1.0, 0.4437], ["C", 0.6667, 0.3333, 0.4437], ["C", 0.8333, 0.6667, 0.4437], ["C", 0.8333, 0.1667, 0.4437], ["Si", 1.0, 0.5, 0.4], ["Si", 0.1667, 0.8333, 0.4], ["Si", 0.0, 0.0, 0.4], ["Si", 0.1667, 0.3333, 0.4], ["Si", 0.3333, 0.6667, 0.4], ["Si", 0.3333, 0.1667, 0.4], ["Si", 0.5, 0.5, 0.4], ["Si", 0.6667, 0.8333, 0.4], ["Si", 0.5, 1.0, 0.4], ["Si", 0.6667, 0.3333, 0.4], ["Si", 0.8333, 0.6667, 0.4], ["Si", 0.8333, 0.1667, 0.4], ["C", 0.1667, 0.6667, 0.3854], ["C", 0.3333, 0.0, 0.3854], ["C", 0.1667, 0.1667, 0.3854], ["C", 0.3333, 0.5, 0.3854], ["C", 0.5, 0.8333, 0.3854], ["C", 0.5, 0.3333, 0.3854], ["C", 0.6667, 0.6667, 0.3854], ["C", 0.8333, 0.0, 0.3854], ["C", 0.6667, 0.1667, 0.3854], ["C", 0.8333, 0.5, 0.3854], ["C", 0.0, 0.8333, 0.3854], ["C", 0.0, 0.3333, 0.3854], ["H", 0.1667, 0.6667, 0.3608], ["H", 0.3333, 0.0, 0.3608], ["H", 0.1667, 0.1667, 0.3608], ["H", 0.3333, 0.5, 0.3608], ["H", 0.5, 0.8333, 0.3608], ["H", 0.5, 0.3333, 0.3608], ["H", 0.6667, 0.6667, 0.3608], ["H", 0.8333, 0.0, 0.3608], ["H", 0.6667, 0.1667, 0.3608], ["H", 0.8333, 0.5, 0.3608], ["H", 0.0, 0.8333, 0.3608], ["H", 0.0, 0.3333, 0.3608], ["Si", 0.0063, 0.5018, 0.9987], ["Si", 0.1702, 0.8358, 0.9998], ["Si", 0.0077, 0.0081, 0.0008], ["Si", 0.1734, 0.337, 0.9991], ["Si", 0.34, 0.6721, 0.9995], ["Si", 0.3372, 0.1706, 0.9997], ["Si", 0.5061, 0.504, 0.9997], ["Si", 0.6719, 0.8347, 0.9998], ["Si", 0.5063, 0.0037, 0.0007], ["Si", 0.6702, 0.336, 0.0001], ["Si", 0.8388, 0.6701, 0.0012], ["Si", 0.8407, 0.1701, 0.0014], ["C", 0.1707, 0.6705, 0.014], ["C", 0.3379, 0.0027, 0.0136], ["C", 0.1729, 0.171, 0.0148], ["C", 0.3393, 0.5045, 0.0143], ["C", 0.5069, 0.8381, 0.0142], ["C", 0.5031, 0.3355, 0.0141], ["C", 0.672, 0.67, 0.0149], ["C", 0.8377, 0.0012, 0.0143], ["C", 0.671, 0.1693, 0.0148], ["C", 0.8383, 0.5027, 0.0137], ["C", 0.0051, 0.8379, 0.0144], ["C", 0.0057, 0.3365, 0.0148], ["Si", 0.167, 0.667, 0.0576], ["Si", 0.334, 0.0002, 0.0579], ["Si", 0.1679, 0.1679, 0.0581], ["Si", 0.3341, 0.5006, 0.0576], ["Si", 0.5012, 0.8339, 0.058], ["Si", 0.4999, 0.3335, 0.0578], ["Si", 0.6672, 0.6672, 0.0582], ["Si", 0.8338, 0.9997, 0.0581], ["Si", 0.6672, 0.1669, 0.0582], ["Si", 0.8343, 0.5002, 0.0577], ["Si", 0.0009, 0.834, 0.0581], ["Si", 0.0013, 0.3343, 0.0579], ["C", 0.1667, 0.5, 0.0725], ["C", 0.3333, 0.8333, 0.0725], ["C", 0.1667, 1.0, 0.0725], ["C", 0.3333, 0.3333, 0.0725], ["C", 0.5, 0.6667, 0.0725], ["C", 0.5, 0.1667, 0.0725], ["C", 0.6667, 0.5, 0.0725], ["C", 0.8333, 0.8333, 0.0725], ["C", 0.6667, 1.0, 0.0725], ["C", 0.8333, 0.3333, 0.0725], ["C", 0.0, 0.6667, 0.0725], ["C", 0.0, 0.1667, 0.0725], ["Si", 0.1667, 0.5, 0.1162], ["Si", 0.3333, 0.8333, 0.1162], ["Si", 0.1667, 1.0, 0.1162], ["Si", 0.3333, 0.3333, 0.1162], ["Si", 0.5, 0.6667, 0.1162], ["Si", 0.5, 0.1667, 0.1162], ["Si", 0.6667, 0.5, 0.1162], ["Si", 0.8333, 0.8333, 0.1162], ["Si", 0.6667, 1.0, 0.1162], ["Si", 0.8333, 0.3333, 0.1162], ["Si", 0.0, 0.6667, 0.1162], ["Si", 0.0, 0.1667, 0.1162], ["C", 0.1667, 0.6667, 0.1308], ["C", 0.3333, 0.0, 0.1308], ["C", 0.1667, 0.1667, 0.1308], ["C", 0.3333, 0.5, 0.1308], ["C", 0.5, 0.8333, 0.1308], ["C", 0.5, 0.3333, 0.1308], ["C", 0.6667, 0.6667, 0.1308], ["C", 0.8333, 0.0, 0.1308], ["C", 0.6667, 0.1667, 0.1308], ["C", 0.8333, 0.5, 0.1308], ["C", 0.0, 0.8333, 0.1308], ["C", 0.0, 0.3333, 0.1308], ["Si", 0.1667, 0.6667, 0.1743], ["Si", 0.3333, 0.0, 0.1743], ["Si", 0.1667, 0.1667, 0.1743], ["Si", 0.3333, 0.5, 0.1743], ["Si", 0.5, 0.8333, 0.1743], ["Si", 0.5, 0.3333, 0.1743], ["Si", 0.6667, 0.6667, 0.1743], ["Si", 0.8333, 0.0, 0.1743], ["Si", 0.6667, 0.1667, 0.1743], ["Si", 0.8333, 0.5, 0.1743], ["Si", 0.0, 0.8333, 0.1743], ["Si", 0.0, 0.3333, 0.1743], ["C", 1.0, 0.5, 0.1887], ["C", 0.1667, 0.8333, 0.1887], ["C", 0.0, 0.0, 0.1887], ["C", 0.1667, 0.3333, 0.1887], ["C", 0.3333, 0.6667, 0.1887], ["C", 0.3333, 0.1667, 0.1887], ["C", 0.5, 0.5, 0.1887], ["C", 0.6667, 0.8333, 0.1887], ["C", 0.5, 1.0, 0.1887], ["C", 0.6667, 0.3333, 0.1887], ["C", 0.8333, 0.6667, 0.1887], ["C", 0.8333, 0.1667, 0.1887], ["Si", 1.0, 0.5, 0.2324], ["Si", 0.1667, 0.8333, 0.2324], ["Si", 0.0, 0.0, 0.2324], ["Si", 0.1667, 0.3333, 0.2324], ["Si", 0.3333, 0.6667, 0.2324], ["Si", 0.3333, 0.1667, 0.2324], ["Si", 0.5, 0.5, 0.2324], ["Si", 0.6667, 0.8333, 0.2324], ["Si", 0.5, 1.0, 0.2324], ["Si", 0.6667, 0.3333, 0.2324], ["Si", 0.8333, 0.6667, 0.2324], ["Si", 0.8333, 0.1667, 0.2324], ["C", 0.1667, 0.6667, 0.247], ["C", 0.3333, 0.0, 0.247], ["C", 0.1667, 0.1667, 0.247], ["C", 0.3333, 0.5, 0.247], ["C", 0.5, 0.8333, 0.247], ["C", 0.5, 0.3333, 0.247], ["C", 0.6667, 0.6667, 0.247], ["C", 0.8333, 0.0, 0.247], ["C", 0.6667, 0.1667, 0.247], ["C", 0.8333, 0.5, 0.247], ["C", 0.0, 0.8333, 0.247], ["C", 0.0, 0.3333, 0.247], ["H", 0.1667, 0.6667, 0.2717], ["H", 0.3333, 0.0, 0.2717], ["H", 0.1667, 0.1667, 0.2717], ["H", 0.3333, 0.5, 0.2717], ["H", 0.5, 0.8333, 0.2717], ["H", 0.5, 0.3333, 0.2717], ["H", 0.6667, 0.6667, 0.2717], ["H", 0.8333, 0.0, 0.2717], ["H", 0.6667, 0.1667, 0.2717], ["H", 0.8333, 0.5, 0.2717], ["H", 0.0, 0.8333, 0.2717], ["H", 0.0, 0.3333, 0.2717], ["N", 0.6208, 0.6455, 0.7221], ["Hf", 0.3443, 0.0129, 0.932], ["O", 0.0208, 0.884, 0.7302], ["O", 0.704, 0.84, 0.8478], ["O", 0.8379, 0.1641, 0.9639], ["O", 0.8706, 0.1878, 0.8501], ["Hf", 0.9234, 0.5683, 0.8225], ["N", 0.2958, 0.6188, 0.7797], ["O", 0.6728, 0.3457, 0.67], ["O", 0.8947, 0.7191, 0.847], ["O", 0.6664, 0.4893, 0.9023], ["O", 0.1775, 0.0148, 0.911], ["Hf", 0.6835, 0.1684, 0.866], ["O", 0.4552, 0.3085, 0.732], ["O", 0.4774, 0.7963, 0.7267], ["Ga", 0.0857, 0.9556, 0.7715], ["Hf", 0.4737, 0.1409, 0.7521], ["N", 0.2708, 0.1119, 0.7824], ["Ga", 0.4959, 0.3128, 0.8898], ["Ga", 0.1191, 0.4788, 0.7553], ["O", 0.5044, 0.0001, 0.6699], ["O", 0.1521, 0.3239, 0.8441], ["O", 0.0223, 0.6811, 0.8938], ["Hf", 0.6786, 0.6436, 0.9319], ["O", 0.5316, 0.675, 0.9078], ["Ga", 0.4944, 0.6544, 0.6898], ["O", 0.8309, 0.6079, 0.7251], ["Hf", 0.3012, 0.4987, 0.8195], ["Hf", 0.1603, 0.6618, 0.6875], ["N", 0.6833, 0.0275, 0.9061], ["N", 0.8713, 0.8371, 0.9097], ["O", 0.3207, 0.1604, 0.6691], ["N", 0.9468, 0.4865, 0.7803], ["Hf", 0.5696, 0.4122, 0.8198], ["N", 0.8558, 0.3424, 0.9011], ["Ga", 0.2941, 0.3501, 0.6943], ["O", 0.0183, 0.5014, 0.9613], ["O", 0.0248, 0.172, 0.9051], ["Hf", 0.7955, 0.2908, 0.7661], ["N", 0.2136, 0.5217, 0.8993], ["O", 0.1302, 0.317, 0.7852], ["N", 0.435, 0.4558, 0.7896], ["Hf", 0.1855, 0.0115, 0.6993], ["O", 0.0668, 0.533, 0.8465], ["Ga", 0.1874, 0.511, 0.9444], ["O", 0.8186, 0.9884, 0.7247], ["Hf", 0.5064, 0.8252, 0.9322], ["O", 0.4523, 0.2272, 0.8493], ["Hf", 0.9924, 0.161, 0.8182], ["Hf", 0.0411, 0.8824, 0.8732], ["Ga", 0.8426, 0.5032, 0.887], ["O", 0.1609, 0.8389, 0.6692], ["N", 0.1358, 0.6589, 0.7334], ["O", 0.0168, 0.771, 0.7874], ["Hf", 0.2182, 0.7093, 0.8732], ["O", 0.8487, 0.6867, 0.9626], ["N", 0.3338, 0.658, 0.6716], ["Ga", 0.1822, 0.2031, 0.9349], ["O", 0.5076, 0.006, 0.9609], ["O", 0.5353, 0.517, 0.9626], ["Hf", 0.6359, 0.4574, 0.7057], ["O", 0.631, 0.0676, 0.7444], ["O", 0.7346, 0.5927, 0.8025], ["N", 0.1815, 0.3421, 0.9601], ["N", 0.7506, 0.4051, 0.8467], ["N", 0.6207, 0.8091, 0.7883], ["Ga", 0.8499, 0.3429, 0.6954], ["Ga", 0.8412, 0.9969, 0.9076], ["O", 0.9282, 0.98, 0.7848], ["Hf", 0.3302, 0.7959, 0.755], ["O", 0.1674, 0.8535, 0.9608], ["O", 0.3991, 0.9605, 0.7834], ["O", 0.6971, 0.3152, 0.7263], ["O", 0.0227, 0.0188, 0.9625], ["O", 0.3094, 0.4708, 0.7303], ["Ga", 0.5533, 0.8486, 0.8292], ["O", 0.347, 0.3294, 0.9056], ["Ga", 0.7423, 0.9788, 0.7663], ["O", 0.5989, 0.2732, 0.7876], ["Ga", 0.0033, 0.8566, 0.9423], ["N", 0.9834, 0.4935, 0.6711], ["O", 0.3268, 0.9777, 0.7247], ["Hf", 0.2812, 0.2895, 0.7612], ["N", 0.9556, 0.3185, 0.7304], ["Hf", 0.3687, 0.0342, 0.8253], ["O", 0.3709, 0.6902, 0.844], ["O", 0.0008, 0.9988, 0.8413], ["Ga", 0.9692, 0.6436, 0.7537], ["Ga", 0.3807, 0.5084, 0.8891], ["O", 0.8259, 0.1487, 0.7901], ["O", 0.8116, 0.1604, 0.6738], ["Hf", 0.4959, 0.6296, 0.7595], ["Hf", 0.8257, 0.795, 0.7043], ["O", 0.8083, 0.6592, 0.6698], ["O", 0.3304, 0.1607, 0.9611], ["N", 0.3469, 0.6825, 0.9605], ["N", 0.6645, 0.8324, 0.6737], ["Hf", 0.8112, 0.8044, 0.8168], ["O", 0.6703, 0.3269, 0.9627], ["N", 0.5408, 0.0127, 0.8386], ["O", 0.9935, 0.9731, 0.672], ["N", 0.4761, 0.4725, 0.6734], ["Hf", 0.6273, 0.976, 0.6997], ["Hf", 0.0321, 0.3401, 0.8815], ["O", 0.5276, 0.1688, 0.9061], ["O", 0.4564, 0.4884, 0.8503], ["O", 0.6662, 0.8247, 0.961], ["O", 0.1396, 0.3179, 0.6696], ["Hf", 0.728, 0.2133, 0.936], ["Ga", 0.9893, 0.1754, 0.7144], ["N", 0.2124, 0.879, 0.8506], ["O", 0.3518, 0.8509, 0.908], ["N", 0.1639, 0.1796, 0.7198]]}, "definitions": "The barrier for holes is the channel's valence edge less the insulator's, and that for electrons is the insulator's conduction edge less the channel's. By our own rule, the glass's valence edge passes over one filled level for every 20 anions, which in oxides usually puts it 0.2 to 0.7 eV under the highest, and with nitrogen can put it further. Its conduction edge passes over up to as many empty levels that are spread over fewer than ten atoms.", "run_times": ["r²SCAN and HSE06 on the channel's crystal (8 atoms): 8 s on 16 vCPUs (Intel Xeon).", "melt, quench and vibrations of the glass with PET-MAD, 6 runs (110 atoms): 937 to 1,235 s each on 4 vCPUs (Intel Xeon).", "r²SCAN relaxation of the glass in the DFT code, 6 runs (110 atoms): 159 to 661 s each on 16 vCPUs (AMD EPYC, Intel Xeon).", "levels of the glass in the DFT code, once with HSE06 and twice with dielectric-dependent PBE0, 6 runs (110 atoms): 504 to 989 s each on 16 vCPUs (AMD EPYC, Intel Xeon).", "melt and quench of the insulator on the channel with PET-MAD, 10 runs (281 atoms): 1,004 to 1,650 s each on 16 vCPUs (AMD EPYC).", "r²SCAN relaxation of the stack in the DFT code, 10 runs (377 atoms): 273 to 536 s each on 16 vCPUs (AMD EPYC, Intel Xeon)."]}